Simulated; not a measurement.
{"formula": "Pd5Pt6Zn", "space_group": "Immm", "property": "magnetic ground state among collinear orders", "method": {"name": "r²SCAN", "program": "dft", "known_error": "On metals with no moment on V to Ni or in an f shell in our tests, it told rightly whether a magnet has a net moment or is an antiferromagnet in 4 of 7, gave moments to 7 of 18 that have no magnetic order, and made weak magnets' moments several times too large. Its competing phases and elements may have used any of our builds. Put on one zero, their energies agreed within 0.13 meV per atom in nine of ten, but about one magnetic run in fifty ended in another state."}, "notes": ["The values leave out spin–orbit coupling."], "values": {"magnetic_order": "none", "kind_of_order_is_decided_in_this_method": true, "net_moment_μB_per_formula_unit": 0.0}, "structure": {"cell": {"a": 3.879, "b": 7.895, "c": 11.704}, "sites": [["Pd", "2a", 0, 0, 0], ["Pd", "4i", 0, 0, 0.3384], ["Pd", "4j", 0.5, 0, 0.1665], ["Pt", "4h", 0, 0.2478, 0.5], ["Pt", "8l", 0, 0.2514, 0.1659], ["Zn", "2d", 0.5, 0, 0.5]], "relaxed_in": "r²SCAN", "starting_structure": "a calculated one from the Alexandria database"}, "ground_state": {"method": "r²SCAN", "program": "dft", "energy_above_hull_meV_per_atom": 7}, "notes_on_the_results": {"notes": ["No lower state came from starting with parallel or opposed spins. The first, coarse run had moments, which died in the relaxation."]}}